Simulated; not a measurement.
{"formula": "BaNbO2N", "space_group": "P4/mmm", "property": "refractive index and optical absorption", "method": {"name": "r²SCAN by independent particles, moved to HSE06's gap, without excitons, local fields, phonons or spin–orbit coupling", "program": "dft", "known_error": "In our tests on 54 crystals with direct gaps over 1.2 eV, it missed the refractive index measured below the gap by 3% on average, while Abbe numbers were about a quarter too high, and absorption near the edge was often only half the measured."}, "notes": ["The onsets share the error of HSE06's gap. In our tests on 150 semiconductors to which it gave 1 to 4 eV, HSE06 missed the measured gap by 0.3 eV on average, and was up to about 1 eV too narrow in ionic ones."], "caution": "Some of these results are doubtful; see the notes after them.", "values": {"refractive_index_at_long_wavelengths": 2.87, "electronic_permittivity": 8.48, "refractive_index_at_589_nm": 2.98, "refractive_index_at_589_nm_by_polarisation": {"across c": 2.37, "along c": 4.2}, "birefringence_at_long_wavelengths": 1.039, "birefringence_at_589_nm": 1.832, "abbe_number": null, "onset_of_direct_absorption_at_1_per_μm_eV": 1.23, "onset_above_band_gap_eV": 0.18, "onset_of_direct_absorption_at_10_per_μm_eV": 1.66, "direct_absorption_at_589_nm_per_μm": 14, "efficiency_of_an_ideal_solar_cell_0.5_μm_thick_by_direct_absorption_percent": 26.9}, "structure": {"cell": {"a": 4.117, "c": 4.099}, "sites": [["Ba", "1a", 0, 0, 0], ["Nb", "1d", 0.5, 0.5, 0.5], ["O", "2e", 0, 0.5, 0.5], ["N", "1c", 0.5, 0.5, 0]], "relaxed_in": "r²SCAN", "starting_structure": "a calculated one from the Open Quantum Materials Database"}, "ground_state": {"method": "r²SCAN", "program": "dft", "energy_above_hull_meV_per_atom": 88, "magnetic_order": "none"}, "notes_on_the_results": {"notes": ["Every transition is moved up by 0.82 eV, which makes the least direct gap 1.05 eV, as in HSE06. That is also its band gap.", "The transition across r²SCAN's least direct gap, at Γ, is forbidden or nearly so: its Kane energy 2|p|²/m is under 0.01 eV. The first transition at that point whose mean Kane energy is 1 eV or more lies 0.57 eV higher.", "Some polarisation reaches 1 per μm at 1.21 eV, and at 1.47 eV all of them do, a spread of 0.25 eV. By axis, it is first reached at 1.21 eV across c and 1.47 eV along c.", "Up to 8 eV, the mean ε₂, smoothed by 0.1 eV, has peaks of 5.9 at 2.6 eV and 6.1 at 4.9 eV.", "Light of 589 nm lies above the direct gap, so the index there is the real part of a complex one, which we haven't tested and which can change fast with the wavelength. The mean index doesn't rise from 656 nm to 486, where it is 3.06 and 2.96, so it has no Abbe number.", "The mean indices, the absorption, its onsets and the efficiency are from n and k averaged over the three principal polarisations, whose permittivities are the eigenvalues of the complex tensor. The electronic permittivity is the mean of those eigenvalues in the static limit, and so needn't be the mean index squared. At 589 nm the three polarisations have indices of 2.37, 2.37 and 4.20, and coefficients 4πk/λ of 5.3, 5.3 and 32 per μm. Where the polarisations differ much, a real film or powder can be far from their mean, depending on its grains' size and orientation.", "Sunlight (AM1.5G) offers 45.5 mA/cm² above the band gap of 1.05 eV, of which a film 500 nm thick on a mirror, with no reflection at its front, absorbs 38.5. With only the radiative loss of a perfect absorber with that gap, a film's efficiency would be 26.9%. That is as uncertain as the absorption near the edge.", "The shift exceeds the gap that it corrects, so the strength of the absorption near the edge is uncertain.", "The remaining notes are on the crystal's structure and ground state.", "The crystal's relaxation began in space group I4/mcm with 10 atoms in the primitive cell, and ended within 0.03 Å of the higher symmetry of space group P4/mmm.", "The crystal lies 88 meV per atom above another structure of this formula, one from our own calculations in space group Pmc2_1.", "In r²SCAN, a gap as narrow as this crystal's is often half the real one, or less."]}, "run_times": {"this_property": ["HSE06 single point with band energies (5 atoms, 250 k-points, bands at 4 k-points): 9 s on 16 vCPUs (AMD EPYC).", "r²SCAN single point with independent-particle optics (5 atoms, 432 k-points, 46 bands, k·p interpolation between the k-points): 19 s on 4 vCPUs (AMD EPYC).", "r²SCAN single point with independent-particle optics (5 atoms, 432 k-points, 1 k-point for the optics, 17 empty bands): 7 s on 4 vCPUs (AMD EPYC).", "Together these used 4.1 vCPU-minutes."]}}